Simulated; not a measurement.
{"formula": "Ca4BiSe2", "space_group": "Cmcm", "property": "magnetic ground state among collinear orders", "method": {"name": "r²SCAN+rVV10", "program": "dft", "known_error": "On insulators without a U in our tests, it told rightly whether a magnet has a net moment or is an antiferromagnet in 124 of 135, missed measured ordered moments by 0.4 μB on average, and gave an order to 9 of 22 that really have none. Its competing phases and elements may have used any of our builds. Put on one zero, their energies agreed within 0.13 meV per atom in nine of ten, but about one magnetic run in fifty ended in another state."}, "notes": ["The moments are spins alone, and a site's is that within a sphere whose radius is about 0.4 of its atom's shortest bond.", "A label such as Ca2 counts that element's sites, in the structure's order.", "The values leave out spin–orbit coupling.", "Without spin–orbit coupling, the gap in r²SCAN+rVV10 of a compound of Pb, Bi or Po can be far wider than the real one, as it is in PbTe and Bi₂Te₃."], "caution": "Some of these results are doubtful; see the notes after them.", "structure": {"cell": {"a": 4.323, "b": 13.702, "c": 14.032}, "sites": [["Ca", "4a", 0, 0, 0], ["Ca", "4c", 0, 0.4394, 0.25], ["Ca", "8f", 0, 0.2687, 0.6244], ["Bi", "4c", 0, 0.1092, 0.25], ["Se", "8f", 0, 0.3662, 0.0562]], "relaxed_in": "r²SCAN+rVV10", "starting_structure": "a calculated one from the Alexandria database"}, "values": {"magnetic_order": "antiferromagnetic", "kind_of_order_is_decided_in_this_method": true, "net_moment_μB_per_formula_unit": 0.0, "site_moments_μB": {"Ca2": [0.06, -0.06], "Ca3": [0.05, -0.05], "Se": [0.01, -0.01]}, "list_of_orders": [{"order": "the ground state's order (spins opposed in all of the Ca3–Ca3 pairs at 4.14 Å, all of the Ca2–Ca3 pairs at 4.37 Å, all at 5.75 Å and none of the Ca3–Ca3 pairs at 7.23 Å)", "energy_meV_per_magnetic_atom": -9.2}, {"order": "spins opposed in half of the Ca3–Ca3 pairs at 4.14 Å, all of the Ca2–Ca3 pairs at 4.37 Å, half at 5.75 Å and half of the Ca3–Ca3 pairs at 7.23 Å", "energy_meV_per_magnetic_atom": -9.1}, {"order": "spins opposed in none of the Ca3–Ca3 pairs at 4.14 Å, all of the Ca2–Ca3 pairs at 4.37 Å, none at 5.75 Å and all of the Ca3–Ca3 pairs at 7.23 Å", "energy_meV_per_magnetic_atom": -9.0}, {"order": "parallel spins", "energy_meV_per_magnetic_atom": 0}]}, "ground_state": {"method": "r²SCAN+rVV10", "program": "dft", "energy_above_hull_meV_per_atom": 76}, "notes_on_the_results": {"notes": ["By their coarse meshes of k-points, the list's energies can be several meV off.", "Spins are parallel out to 3.99 Å, and opposed in all of the Ca3–Ca3 pairs at 4.14 Å and in none of the Ca2–Ca2 pairs at 4.32 Å. Each spin is spread over several atoms or lies between them. The spin density's absolute value adds up to 0.87 μB per formula unit, and the moments within atomic spheres, without their signs, to 0.18. The state that counts as parallel spins has a net moment of 0.99 μB per formula unit.", "This is the lowest state found from 20 collinear starts. The list's distances and energies, per magnetic atom, are from rougher runs with fewer k-points, on the structure relaxed from parallel spins. With the full k-points, and relaxed only where that promised a gain, this state lies 9.2 meV per magnetic atom below parallel spins. Relaxing this order promised next to no gain, so its structure is the one to which the parallel start relaxed. Most of the moment lies outside the spheres of the atoms that count as magnetic, so these energies aren't couplings between those atoms' spins. The list leaves out the starts that lost their opposed spins, or that were compared only on other k-points, and some higher states. In the list, the state at 0 is a metal. The atoms that count as magnetic here are 3/4 of the Ca.", "The ground state's band edges weren't searched for again with spin–orbit coupling, so its gap with that may be too wide.", "Another opposed order of its spins, which wasn't relaxed, may lie as low, and would have somewhat different moments and bands."]}}